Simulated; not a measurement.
{"formula": "Y2Ir4ZnSi3", "space_group": "P-4m2", "property": "plasma frequency and Fermi velocity", "method": {"name": "r²SCAN", "program": "The DFT code and BoltzTraP2 26.3.1", "known_error": "In our tests on 28 metals, its plasma frequencies missed the measured ones by 13% in the median and were mostly too high, most of all in the magnets Fe and FeSn, at 1.7 and 2.6 times the measured."}, "notes": ["BoltzTraP2 interpolated the bands from 312 irreducible k-points. The sums over the Fermi surface are at 300 K, without spin–orbit coupling. The plasma frequency is Drude's, unscreened. All electrons are taken to have one mean free path λ, which isn't calculated. Correlations that make electrons heavier are left out."], "structure": {"cell": {"a": 4.101, "c": 9.961}, "sites": [["Y", "2g", 0, 0.5, 0.2514], ["Ir", "1a", 0, 0, 0], ["Ir", "1b", 0.5, 0.5, 0], ["Ir", "2g", 0, 0.5, 0.637], ["Zn", "1c", 0.5, 0.5, 0.5], ["Si", "1d", 0, 0, 0.5], ["Si", "2g", 0, 0.5, 0.8719]], "relaxed_in": "r²SCAN", "starting_structure": "a calculated one from the Alexandria database"}, "values": {"plasma_frequency_eV": 3.91, "rms_fermi_velocity_1e5_m_per_s": 3.9, "resistivity_times_mean_free_path_1e-16_ohm_m2": 14.0, "lowest_plasma_frequency_eV": 3.18, "highest_plasma_frequency_eV": 4.23, "resistivity_times_mean_free_path_along_best_axis_1e-16_ohm_m2": 12.7, "resistivity_times_mean_free_path_along_worst_axis_1e-16_ohm_m2": 17.6}, "ground_state": {"method": "r²SCAN", "program": "dft", "energy_above_hull_meV_per_atom": 13, "magnetic_order": "none"}, "notes_on_the_results": {"notes": ["The plasma frequency is 4.23 eV in the ab plane and 3.18 along c, with a root mean square of 3.91. On their own k-mesh, these sums have 0.65 states per eV and atom at the Fermi level.", "The resistivity times λ is 12.7 × 10⁻¹⁶ Ω m² in the ab plane and 17.6 along c, with a harmonic mean of 14.0."]}, "run_times": {"this_property": ["r²SCAN single point with band energies (10 atoms, 256 k-points, bands at 56 k-points): 13 s on 4 vCPUs (AMD EPYC).", "r²SCAN single point with band energies, 4 runs (10 atoms, 256 k-points): from 13 s (bands at 135 k-points) to 23 s (bands at 320 k-points) on 16 vCPUs (AMD EPYC), summing to 73 s.", "BoltzTraP2, band interpolation and Boltzmann transport, 3 runs (10 atoms, 7 bands): from 3 s (56 irreducible k-points) to 4 s (312 irreducible k-points) on 4 vCPUs (Intel Xeon), summing to 11 s.", "Together these used 21 vCPU-minutes."]}}